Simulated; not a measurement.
{"material": "amorphous Zn₃₃Ga₂₈Sn₂₁In₁₈ oxide", "family": "amorphous oxide semiconductors", "design": {"base": "Zn", "second": "Sn", "second_percent": 21, "third": "In", "third_percent": 18, "fourth": "Ga", "fourth_percent": 28}, "nominal_atomic_percent": {"Ga": 11.48, "In": 7.38, "O": 59.02, "Sn": 8.61, "Zn": 13.52}, "method": "One cell of this glass, which learned potentials quenched from the melt and DFT then relaxed. One cell's values scatter about the glass's. Springs kept the hot anions from pairing. So fast a quench leaves more disorder than a real glass has, and the composition may really crystallise or unmix. VASP then calculated the cells in r²SCAN+rVV10 at one k-point, without spin. A cell counts as relaxed if no force is over 0.15 eV/Å. A learned potential proposes how the ions follow a strain or a field, and directions in which it slides are pinned. That can leave one cell's modulus a fifth too high. The moduli are Voigt's averages, an upper bound. Neighbours are counted within 1.32 times the cation's usual distance to its three nearest anions, and their means are over the cations. The mean bond length averages each kind of bond's median. The formation energy is from the elements' crystals and molecules, whose runs had their own cutoff and k-meshes, with no correction. The electrons' responses are plain r²SCAN's. ε∞ is from our DFT code, by perturbation theory on a 3×3×3 mesh, with the cells as VASP had relaxed them. The ions' part of κ is VASP's, with Born charges from a finite field at one k-point. The spectrum is VASP's, of independent electrons on a 3×3×3 mesh, with the empty bands raised by HSE06's shift. Tauc's line is fitted where α is 30,000 to 200,000 per cm, and no gap is given where it ends well below the cells' lowest transitions. The index is at 633 nm, from our DFT code's ε∞, with that spectrum's dispersion.", "check_against_measurements": {"summary": "Against measurements on dense films and bulk glasses of oxides and oxynitrides, this method's mean error, and its root-mean-square error in a change, were: density 1% low and 5% (45 cases); Young's modulus 18% low and 21% (29 cases); index 1% high and 3% (34 cases); dielectric constant κ 3% low and 37% (76 cases); Tauc gap 13% low and 23% (31 cases, and 1 with no value). Over amorphous materials of all sorts, they were 1% high and 2% for 50 bond lengths, and 1% high and 13% for 53 coordination numbers. No formation energy or thermal conductivity was compared. Those cases had ε∞ from VASP's finite field at one k-point, so the index and κ with our DFT code's ε∞ haven't been compared with measurements.", "properties": {"density": {"bar": "met", "least_change_taken_as_resolved": "12%"}, "Young's modulus": {"bar": "missed, with an error in a change of 21% (23% among films), against a bar of 11% and 64% for predicting no change", "least_change_taken_as_resolved": "26%"}, "refractive index": {"bar": "missed, with an error in a change of 4.1% among films, against a bar of 3.5% and 19% for predicting no change", "least_change_taken_as_resolved": "7%"}, "dielectric constant κ": {"bar": "missed, with an error in a change of 37% (45% among films), against a bar of 15% and 90% for predicting no change", "least_change_taken_as_resolved": "57%"}, "mean bond length": {"bar": "missed, with an error in a change of 2.7% among films, against a bar of 2% and 22% for predicting no change", "least_change_taken_as_resolved": "4%"}, "mean coordination number": {"bar": "missed, with an error in a change of 13% (15% among films), against a bar of 10% and 69% for predicting no change", "least_change_taken_as_resolved": "17%"}}}, "atoms_in_the_cell": {"Ga": 11, "In": 7, "O": 58, "Sn": 9, "Zn": 13}, "density_g_per_cm3": 6.126, "youngs_modulus_gpa": 106.59, "mean_coordination": 4.975, "mean_bond_length_angstrom": 2.029, "formation_energy_ev_per_atom": -1.779, "static_dielectric_constant": 14.627, "refractive_index": 2.101, "bulk_modulus_gpa": 111.369, "shear_modulus_gpa": 39.758, "electronic_dielectric_constant": 4.196, "hse06_gap_between_levels_at_gamma_ev": 2.402, "failures": [], "structure_from_the_learned_potential": {"cubic_cell_side_angstrom": 10.648, "positions_angstrom": {"Ga": [[7.428, 2.079, 1.764], [10.462, 0.993, 2.429], [1.887, 6.142, 0.596], [2.594, 6.52, 3.385], [8.562, 10.335, 8.794], [5.128, 4.036, 2.844], [8.764, 8.399, 6.069], [5.838, 0.658, 8.142], [7.816, 3.56, 4.594], [0.33, 2.822, 5.376], [0.057, 8.7, 3.63]], "In": [[5.928, 3.888, 7.346], [8.077, 6.579, 8.554], [0.246, 8.697, 9.479], [7.517, 9.877, 3.412], [1.981, 3.243, 2.742], [2.425, 9.235, 1.256], [1.103, 7.159, 6.597]], "O": [[9.218, 5.863, 1.379], [6.825, 3.262, 3.041], [8.989, 7.979, 3.047], [3.343, 2.275, 0.709], [1.799, 2.605, 8.719], [4.01, 3.14, 6.52], [0.038, 4.1, 6.661], [7.688, 4.633, 8.137], [3.475, 0.612, 5.659], [4.015, 0.666, 8.48], [0.433, 9.919, 2.27], [8.64, 0.97, 2.549], [9.533, 9.267, 7.544], [1.872, 3.948, 4.774], [2.041, 10.243, 10.141], [2.648, 6.707, 5.194], [6.597, 2.734, 5.729], [6.265, 0.091, 6.46], [9.994, 3.375, 9.388], [2.409, 5.613, 7.601], [1.094, 9.324, 5.001], [4.495, 8.972, 0.312], [1.098, 7.773, 0.503], [0.56, 2.232, 1.191], [3.979, 2.691, 3.326], [3.404, 6.566, 10.28], [6.001, 8.384, 4.532], [7.993, 5.4, 4.378], [6.544, 6.861, 2.045], [8.591, 1.36, 7.893], [5.165, 4.63, 1.098], [8.196, 3.13, 0.494], [10.455, 6.474, 8.277], [7.366, 7.61, 6.884], [9.178, 2.431, 5.0], [1.564, 8.825, 7.824], [6.07, 6.726, 9.692], [0.914, 1.656, 3.829], [0.847, 1.328, 6.65], [6.148, 2.346, 8.908], [8.743, 9.959, 5.056], [10.417, 4.153, 2.841], [5.9, 1.506, 0.849], [10.024, 7.229, 5.307], [10.085, 0.046, 9.734], [5.771, 0.349, 3.474], [4.691, 5.335, 4.065], [3.682, 7.646, 2.398], [7.373, 9.409, 1.396], [0.8, 7.034, 3.114], [8.816, 7.996, 9.952], [4.367, 8.246, 7.792], [5.046, 5.707, 6.679], [2.485, 5.203, 2.089], [6.798, 10.139, 9.184], [3.238, 10.349, 2.801], [0.967, 4.819, 10.472], [4.508, 4.362, 8.958]], "Sn": [[8.223, 7.621, 1.167], [4.893, 3.109, 10.431], [9.999, 3.949, 0.788], [0.704, 4.59, 8.425], [3.385, 4.895, 5.745], [5.006, 6.985, 0.795], [4.368, 6.361, 8.486], [2.828, 1.69, 7.209], [9.718, 5.977, 3.465]], "Zn": [[10.521, 1.633, 8.508], [2.142, 0.191, 4.352], [5.753, 8.722, 6.512], [4.398, 1.166, 2.185], [8.129, 1.05, 6.018], [1.856, 1.497, 10.411], [0.493, 10.066, 6.67], [8.103, 2.98, 9.082], [5.222, 1.359, 5.089], [4.61, 9.209, 3.542], [6.312, 6.52, 4.119], [3.322, 9.449, 8.869], [6.001, 10.146, 0.293]]}}, "structure_relaxed_by_dft": {"cubic_cell_side_angstrom": 10.618, "positions_angstrom": {"Ga": [[7.393, 2.054, 1.764], [10.428, 0.989, 2.425], [1.878, 6.126, 0.607], [2.609, 6.491, 3.387], [8.526, 10.289, 8.775], [5.112, 4.035, 2.834], [8.74, 8.361, 6.047], [5.82, 0.654, 8.106], [7.799, 3.551, 4.582], [0.335, 2.826, 5.346], [0.056, 8.676, 3.614]], "In": [[5.917, 3.879, 7.32], [8.095, 6.555, 8.522], [0.249, 8.692, 9.464], [7.491, 9.828, 3.412], [1.994, 3.219, 2.717], [2.422, 9.206, 1.253], [1.103, 7.147, 6.589]], "O": [[9.194, 5.836, 1.368], [6.808, 3.265, 3.027], [8.963, 7.946, 3.035], [3.305, 2.307, 0.731], [1.808, 2.62, 8.698], [3.994, 3.133, 6.498], [0.042, 4.116, 6.629], [7.66, 4.621, 8.13], [3.471, 0.591, 5.66], [3.998, 0.679, 8.479], [0.44, 9.887, 2.251], [8.606, 0.944, 2.553], [9.513, 9.227, 7.528], [1.879, 3.952, 4.746], [2.024, 10.218, 10.117], [2.641, 6.71, 5.196], [6.576, 2.722, 5.712], [6.252, 0.089, 6.42], [9.962, 3.369, 9.353], [2.408, 5.598, 7.589], [1.094, 9.28, 4.997], [4.471, 8.947, 0.308], [1.085, 7.755, 0.507], [0.546, 2.229, 1.183], [3.985, 2.67, 3.347], [3.394, 6.548, 10.247], [6.006, 8.371, 4.513], [7.972, 5.393, 4.373], [6.528, 6.827, 2.046], [8.554, 1.345, 7.867], [5.153, 4.624, 1.083], [8.168, 3.111, 0.497], [10.423, 6.452, 8.27], [7.336, 7.573, 6.865], [9.161, 2.414, 4.977], [1.563, 8.805, 7.808], [6.071, 6.712, 9.667], [0.923, 1.653, 3.818], [0.838, 1.334, 6.638], [6.124, 2.341, 8.881], [8.752, 9.925, 5.034], [10.389, 4.131, 2.844], [5.865, 1.5, 0.83], [10.002, 7.173, 5.302], [10.051, 0.063, 9.721], [5.763, 0.354, 3.452], [4.661, 5.339, 4.052], [3.681, 7.63, 2.392], [7.352, 9.379, 1.389], [0.81, 7.006, 3.098], [8.801, 7.991, 9.925], [4.356, 8.233, 7.767], [5.046, 5.701, 6.651], [2.5, 5.172, 2.086], [6.759, 10.083, 9.152], [3.218, 10.329, 2.791], [0.961, 4.802, 10.452], [4.492, 4.358, 8.926]], "Sn": [[8.193, 7.588, 1.155], [4.866, 3.104, 10.394], [9.963, 3.94, 0.782], [0.711, 4.574, 8.404], [3.375, 4.896, 5.738], [4.997, 6.962, 0.793], [4.366, 6.356, 8.461], [2.819, 1.687, 7.192], [9.705, 5.953, 3.465]], "Zn": [[10.479, 1.629, 8.482], [2.139, 0.182, 4.355], [5.741, 8.71, 6.49], [4.378, 1.158, 2.17], [8.102, 1.041, 5.991], [1.832, 1.496, 10.385], [0.477, 10.049, 6.645], [8.068, 2.958, 9.067], [5.181, 1.386, 5.04], [4.607, 9.185, 3.511], [6.298, 6.502, 4.137], [3.307, 9.43, 8.842], [5.973, 10.122, 0.294]]}}, "run_times": ["r²SCAN response to a field in our DFT code, 4 runs (98 to 102 atoms): 27 to 32 s each on one H100."]}